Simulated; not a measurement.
{"formula": "Cs2Gd2Se3S", "space_group": "P3m1", "property": "electric field gradients and quadrupole couplings", "method": {"name": "r²SCAN+rVV10", "program": "dft", "known_error": "In our tests on 74 crystals, none a known magnet or with a U, 83 quadrupole couplings lay typically 10% from the measured ones, but small ones can be far off, and in four salts with nearly degenerate d orbitals Fe's Mössbauer splittings were mostly 1.6 to 3 times too large."}, "notes": ["The gradients are for atoms at rest. Vzz is the tensor's principal value of largest size. A coupling is the size of eQVzz/h, for the isotope's tabulated quadrupole moment Q (Stone, IAEA, INDC(NDS)-0833, 2021). A site's number counts its element's sites in the structure's order.", "Spin–orbit coupling is left out, which can move the gradients at and beside Gd. In our tests it moved some heavy elements' by next to nothing, and Bi's in Bi₂Se₃ by over half.", "The gradient at Gd1 and Gd2 is less sure than the known error says: in our tests on three metals, Gd's was 0.4 to 1.6 times the measured one.", "The gradients are those of the magnetic state, whose order, uneven filling of the orbitals or slight distortion can give a site a gradient or an asymmetry that the structure's symmetry forbids. Where it makes a site's atoms differ, the largest is given. An NQR line leaves out the hyperfine field of that order, which would split it.", "The remaining notes are on the crystal's structure and ground state.", "The gap in r²SCAN+rVV10 is typically 20 to 30% too narrow, by our tests.", "r²SCAN+rVV10 can choose the wrong magnetic order, or give one to a crystal that really has none."], "values": {"sites": {"Cs1": {"Vzz_1e21_V_per_m2": -15.4, "asymmetry": 0.0, "isotope": "133Cs", "quadrupole_coupling_size_MHz": 1.28, "highest_NQR_line_MHz": 0.274}, "Cs2": {"Vzz_1e21_V_per_m2": -15.6, "asymmetry": 0.0, "isotope": "133Cs", "quadrupole_coupling_size_MHz": 1.29, "highest_NQR_line_MHz": 0.277}, "Gd1": {"Vzz_1e21_V_per_m2": 5.48, "asymmetry": 0.01, "isotope": "155Gd", "quadrupole_coupling_size_MHz": 168, "highest_NQR_line_MHz": 84.2}, "Gd2": {"Vzz_1e21_V_per_m2": 2.7, "asymmetry": 0.02, "isotope": "155Gd", "quadrupole_coupling_size_MHz": 82.8, "highest_NQR_line_MHz": 41.4}, "Se1": {"Vzz_1e21_V_per_m2": 0.054, "asymmetry": 0.36}, "Se2": {"Vzz_1e21_V_per_m2": 0.34, "asymmetry": 0.06}, "Se3": {"Vzz_1e21_V_per_m2": 0.31, "asymmetry": 0.07}, "S": {"Vzz_1e21_V_per_m2": -0.56, "asymmetry": 0.02, "Vzz_axis": "along c", "isotope": "33S", "quadrupole_coupling_size_MHz": 0.934, "highest_NQR_line_MHz": 0.467}}}, "structure": {"cell": {"a": 4.215, "c": 16.47}, "sites": [["Cs", "1a", 0, 0, 0], ["Cs", "1b", "1/3", "2/3", 0.4928], ["Gd", "1c", "2/3", "1/3", 0.239], ["Gd", "1c", "2/3", "1/3", 0.7466], ["Se", "1a", 0, 0, 0.3358], ["Se", "1a", 0, 0, 0.6507], ["Se", "1b", "1/3", "2/3", 0.8429], ["S", "1b", "1/3", "2/3", 0.1527]], "relaxed_in": "r²SCAN+rVV10", "starting_structure": "a calculated one from the Open Quantum Materials Database"}, "ground_state": {"method": "r²SCAN+rVV10", "program": "dft", "energy_above_hull_meV_per_atom": 3, "magnetic_order": "antiferromagnetic"}, "notes_on_the_results": {"notes": ["By Löwdin's projections, S's p orbital along the axis of Vzz holds 1.59 electrons, and the two across it 1.60 each on average. These counts move charge from anions to cations, so they compare only between sites with like neighbours, and to about 0.03 electron. In our tests an imbalance of under 0.2 electron followed the gradient poorly."]}, "run_times": {"this_property": ["r²SCAN+rVV10 single point with electric field gradients (16 atoms, 144 k-points, spin-polarised): 70 s on 16 vCPUs (AMD EPYC).", "r²SCAN+rVV10 single point (16 atoms, 144 k-points, spin-polarised): 66 s on 16 vCPUs (AMD EPYC).", "Together these used 36 vCPU-minutes."]}}